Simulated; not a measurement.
{"formula": "LaPt5Ga2", "space_group": "Immm", "property": "Bader charges", "method": {"name": "r²SCAN, with Bader's analysis of the density", "program": "our DFT code", "known_error": "In our tests on over 100 crystals, our DFT code's and VASP's mean charges of an element differed by 0.01 e in the median, and by about 0.3 e at most, in perchlorates, where our DFT code's match a calculation with all the electrons."}, "notes": ["Sites are numbered by element in the order of the structure's list, and are given only where an element's atoms differ by 0.05 e or more.", "A Bader charge is not an oxidation state: in a salt it's usually smaller, and in an alloy it also counts how the atoms share the space.", "Our own script averages the atoms' charges, and gives any maximum of the density on a bond between two like atoms of a non-metal or metalloid to those atoms.", "Electrons between the atoms, as in an electride, count as an atom's unless the density has a maximum there.", "The values leave out spin–orbit coupling."], "values": {"mean_charges_e": {"La": 1.73, "Pt": -0.63, "Ga": 0.7}, "charges_of_unlike_sites_e": {"Pt1": -0.44, "Pt2": -0.67}, "mean_basin_volumes_Å3": {"La": 20.4, "Pt": 19.7, "Ga": 11.3}}, "structure": {"cell": {"a": 3.966, "b": 7.153, "c": 9.983}, "sites": [["La", "2a", 0, 0, 0], ["Pt", "2d", 0.5, 0, 0.5], ["Pt", "8l", 0, 0.1967, 0.3571], ["Ga", "4j", 0.5, 0, 0.2545]], "relaxed_in": "r²SCAN", "starting_structure": "a calculated one from the Alexandria database"}, "ground_state": {"method": "r²SCAN", "program": "our DFT code", "energy_above_hull_meV_per_atom": 59, "magnetic_order": "none"}, "run_times": {"this_property": ["Our DFT code, r²SCAN single point with Bader charges (8 atoms, 640 k-points): 33 s on 4 vCPUs (AMD EPYC)."]}}